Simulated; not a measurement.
{"formula": "La2MnSnO6", "space_group": "R-3", "property": "magnetic ground state among collinear orders", "method": {"name": "r²SCAN+U (U = 1.7 eV on Mn)", "program": "dft", "known_error": "On oxides and halides with a U in our tests, it told rightly whether a magnet has a net moment or is an antiferromagnet in 158 of 184, missed measured ordered moments by 0.3 μB on average, and gave an order to 10 of 11 that really have none. Its competing phases and elements may have used one too. Put on one zero, their energies agreed within 0.13 meV per atom in nine of ten, but about one magnetic run in fifty ended in another state."}, "notes": ["The moments are spins alone, and a site's is that within a sphere whose radius is about 0.4 of its atom's shortest bond.", "The values with spin–orbit coupling rest on a further run, with no atom moved and the spins started along c. All the others leave it out.", "In our tests on oxides of divalent Mn or Ni, the gap in r²SCAN with a U was mostly too narrow, by up to 1.8 eV."], "caution": "Some of these results are doubtful; see the notes after them.", "values": {"magnetic_order": "antiferromagnetic", "kind_of_order_is_decided_in_this_method": true, "net_moment_μB_per_formula_unit": 0.0, "site_moments_μB": {"Mn": [4.21, -4.21]}, "with_spin_orbit": {"sizes_of_spin_moments_μB": {"Mn": 4.21}}, "without_it_on_the_same_k_points": {"sizes_of_spin_moments_μB": {"Mn": 4.21}}, "list_of_orders": [{"order": "the ground state's order (spins opposed in 2/3 of the Mn–Mn pairs at 5.70 Å)", "energy_meV_per_magnetic_atom": -7.9}, {"order": "spins opposed in all of the Mn–Mn pairs at 5.70 Å", "energy_meV_per_magnetic_atom": -6.4}, {"order": "spins opposed in 1/3 of the Mn–Mn pairs at 5.70 Å", "energy_meV_per_magnetic_atom": -5.4}, {"order": "parallel spins", "energy_meV_per_magnetic_atom": 0}]}, "structure": {"cell": {"a": 5.813, "c": 13.836}, "sites": [["La", "6c", 0, 0, 0.2534], ["Mn", "3a", 0, 0, 0], ["Sn", "3b", 0, 0, 0.5], ["O", "18f", 0.0141, 0.4136, 0.2507]], "relaxed_in": "r²SCAN+U (U = 1.7 eV on Mn)", "starting_structure": "a calculated one from the Alexandria database"}, "ground_state": {"method": "r²SCAN+U", "program": "dft", "energy_above_hull_meV_per_atom": 20}, "notes_on_the_results": {"notes": ["By their coarse meshes of k-points, the list's energies can be several meV off.", "Spins are opposed in 2/3 of the Mn–Mn pairs at 5.70 Å and in 2/3 at 5.81 Å. The spins form alternating (012) layers, 4.1 Å apart.", "This is the lowest state found from four collinear starts. The list's distances and energies, per Mn, are from rougher runs with fewer k-points, on the structure relaxed from parallel spins. With the full k-points, and relaxed only where that promised a gain, this state lies 7.9 meV per Mn below parallel spins. Relaxing this order promised next to no gain, so its structure is the one to which the parallel start relaxed."]}}